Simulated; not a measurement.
{"material": "amorphous Si₆₉Mg₃₁ oxynitride with 39% N", "family": "silicate glasses and oxynitrides", "design": {"base": "Si", "second": "Mg", "second_percent": 31, "third": null, "third_percent": 0, "fourth": null, "fourth_percent": 0, "nitrogen": 39}, "nominal_atomic_percent": {"Mg": 12.84, "N": 22.85, "O": 35.73, "Si": 28.58}, "method": "One cell of this glass, which learned potentials quenched from the melt and DFT then relaxed. One cell's values scatter about the glass's. Springs kept the hot anions from pairing. So fast a quench leaves more disorder than a real glass has, and the composition may really crystallise or unmix. VASP then calculated the cells in r²SCAN+rVV10 at one k-point, without spin. A cell counts as relaxed if no force is over 0.15 eV/Å. A learned potential proposes how the ions follow a strain or a field, and directions in which it slides are pinned. That can leave one cell's modulus a fifth too high. The moduli are Voigt's averages, an upper bound. Neighbours are counted within 1.32 times the cation's usual distance to its three nearest anions, and their means are over the cations. The mean bond length averages each kind of bond's median. The formation energy is from the elements' crystals and molecules, whose runs had their own cutoff and k-meshes, with no correction. The electrons' responses are plain r²SCAN's. The spectrum is of independent electrons on a finer mesh, with the empty bands raised by HSE06's shift. Tauc's line is fitted where α is 30,000 to 200,000 per cm, and no gap is given where it ends well below the cells' lowest transitions. The index is at 633 nm, from ε∞ in a finite field, with that spectrum's dispersion.", "check_against_measurements": {"summary": "Against measurements on dense films and bulk glasses of oxides and oxynitrides, this method's mean error, and its root-mean-square error in a change, were: density 1% low and 5% (45 cases); Young's modulus 18% low and 21% (29 cases); index 1% high and 3% (34 cases); dielectric constant κ 3% low and 37% (76 cases); Tauc gap 13% low and 23% (31 cases, and 1 with no value). Over amorphous materials of all sorts, they were 1% high and 2% for 50 bond lengths, and 1% high and 13% for 53 coordination numbers. No formation energy or thermal conductivity was compared.", "properties": {"density": {"bar": "met", "least_change_taken_as_resolved": "12%"}, "Young's modulus": {"bar": "missed, with an error in a change of 21% (23% among films), against a bar of 11% and 64% for predicting no change", "least_change_taken_as_resolved": "26%"}, "refractive index": {"bar": "missed, with an error in a change of 4.1% among films, against a bar of 3.5% and 19% for predicting no change", "least_change_taken_as_resolved": "7%"}, "dielectric constant κ": {"bar": "missed, with an error in a change of 37% (45% among films), against a bar of 15% and 90% for predicting no change", "least_change_taken_as_resolved": "45%"}, "Tauc gap": {"bar": "missed, with an error in a change of 23%, against a bar of 9% and 39% for predicting no change", "least_change_taken_as_resolved": "26%"}, "mean bond length": {"bar": "missed, with an error in a change of 2.7% among films, against a bar of 2% and 22% for predicting no change", "least_change_taken_as_resolved": "4%"}, "mean coordination number": {"bar": "missed, with an error in a change of 13% (15% among films), against a bar of 10% and 69% for predicting no change", "least_change_taken_as_resolved": "17%"}}}, "atoms_in_the_cell": {"Mg": 12, "N": 22, "O": 35, "Si": 28}, "density_g_per_cm3": 2.8, "youngs_modulus_gpa": 135.566, "mean_coordination": 4.35, "mean_bond_length_angstrom": 1.83, "formation_energy_ev_per_atom": -2.2, "static_dielectric_constant": 7.917, "refractive_index": 1.74, "tauc_gap_ev": 5.387, "bulk_modulus_gpa": 103.06, "shear_modulus_gpa": 52.924, "electronic_dielectric_constant": 2.968, "hse06_gap_between_levels_at_gamma_ev": 4.433, "failures": [], "structure_from_the_learned_potential": {"cubic_cell_side_angstrom": 10.499, "positions_angstrom": {"Mg": [[7.797, 9.551, 8.754], [7.254, 6.714, 6.244], [5.105, 8.354, 7.548], [2.106, 2.944, 8.209], [2.092, 6.758, 4.723], [10.226, 8.171, 0.015], [6.125, 3.254, 5.283], [9.875, 4.392, 8.739], [9.407, 7.951, 3.467], [0.054, 2.291, 6.252], [2.271, 7.985, 2.022], [7.874, 0.036, 0.996]], "N": [[8.364, 5.645, 7.997], [6.048, 0.424, 8.435], [9.685, 2.869, 10.041], [2.394, 3.766, 3.467], [6.737, 3.294, 7.867], [6.197, 5.355, 9.777], [7.845, 8.841, 2.351], [3.547, 2.03, 1.791], [3.645, 6.352, 3.293], [6.492, 9.025, 0.144], [2.647, 8.902, 4.008], [4.355, 0.155, 0.19], [5.086, 10.425, 3.18], [0.525, 1.329, 8.187], [2.166, 9.552, 8.118], [4.957, 2.716, 9.858], [5.566, 8.186, 4.049], [8.384, 7.169, 10.403], [4.312, 9.716, 6.111], [6.228, 6.598, 1.789], [9.854, 9.281, 7.408], [4.236, 4.594, 1.227]], "O": [[1.857, 2.963, 6.146], [6.364, 1.384, 1.515], [2.988, 6.774, 7.584], [6.928, 7.811, 8.132], [8.753, 2.103, 1.852], [9.92, 4.587, 1.741], [3.987, 8.294, 9.457], [1.144, 7.365, 9.134], [1.089, 4.94, 8.056], [10.436, 7.389, 1.808], [7.544, 10.228, 4.445], [2.342, 3.283, 10.088], [7.029, 1.585, 6.07], [7.189, 2.368, 3.819], [4.217, 8.247, 1.544], [0.133, 9.162, 4.682], [3.563, 1.257, 8.027], [8.448, 1.13, 8.196], [9.53, 1.422, 4.915], [9.332, 10.463, 10.168], [5.278, 6.602, 6.56], [1.717, 8.935, 0.39], [0.416, 6.151, 3.846], [0.753, 7.16, 6.406], [1.809, 5.688, 1.584], [8.756, 7.626, 5.369], [6.844, 4.016, 1.69], [3.069, 5.209, 5.68], [7.264, 4.771, 5.671], [4.333, 2.936, 5.204], [9.309, 3.487, 6.999], [0.81, 2.33, 1.751], [1.739, 0.945, 3.666], [4.29, 4.464, 7.918], [1.694, 0.178, 6.088]], "Si": [[6.598, 9.428, 3.407], [7.253, 2.581, 2.206], [9.986, 3.034, 1.165], [4.747, 0.844, 1.764], [1.528, 10.065, 4.499], [6.989, 1.603, 7.711], [3.663, 3.162, 0.427], [7.474, 6.516, 9.114], [5.576, 3.994, 8.878], [7.993, 1.228, 4.805], [0.683, 10.272, 7.615], [9.696, 1.375, 9.262], [5.863, 5.144, 0.972], [2.917, 3.616, 5.13], [7.294, 7.811, 1.047], [4.763, 1.094, 9.268], [7.945, 4.305, 7.069], [2.105, 2.227, 2.696], [3.174, 10.467, 7.049], [2.316, 8.563, 9.452], [4.026, 5.711, 6.916], [4.95, 7.231, 2.751], [3.093, 5.035, 2.437], [10.029, 8.289, 6.087], [1.392, 6.458, 7.779], [4.276, 9.369, 4.429], [0.321, 5.848, 2.272], [4.846, 9.028, 0.209]]}}, "structure_relaxed_by_dft": {"cubic_cell_side_angstrom": 10.49, "positions_angstrom": {"Mg": [[7.778, 9.55, 8.752], [7.243, 6.701, 6.224], [5.1, 8.339, 7.542], [2.09, 2.938, 8.202], [2.086, 6.771, 4.727], [10.217, 8.189, 0.014], [6.127, 3.251, 5.268], [9.864, 4.4, 8.732], [9.403, 7.931, 3.47], [0.059, 2.293, 6.231], [2.269, 7.975, 2.022], [7.883, 0.026, 1.003]], "N": [[8.353, 5.645, 7.98], [6.03, 0.424, 8.414], [9.669, 2.875, 10.033], [2.384, 3.764, 3.46], [6.737, 3.296, 7.866], [6.189, 5.353, 9.767], [7.84, 8.83, 2.357], [3.542, 2.026, 1.785], [3.632, 6.356, 3.294], [6.496, 9.014, 0.144], [2.643, 8.891, 4.016], [4.358, 0.156, 0.187], [5.086, 10.414, 3.175], [0.516, 1.333, 8.172], [2.161, 9.545, 8.116], [4.951, 2.716, 9.847], [5.562, 8.175, 4.059], [8.386, 7.153, 10.398], [4.311, 9.711, 6.111], [6.226, 6.59, 1.796], [9.833, 9.278, 7.401], [4.232, 4.592, 1.227]], "O": [[1.862, 2.953, 6.14], [6.367, 1.371, 1.506], [2.984, 6.774, 7.571], [6.923, 7.809, 8.125], [8.752, 2.094, 1.845], [9.908, 4.581, 1.749], [3.987, 8.283, 9.451], [1.14, 7.361, 9.132], [1.089, 4.933, 8.052], [10.423, 7.389, 1.802], [7.528, 10.215, 4.466], [2.33, 3.288, 10.077], [7.051, 1.602, 6.068], [7.186, 2.356, 3.808], [4.218, 8.238, 1.548], [0.127, 9.152, 4.676], [3.547, 1.263, 8.022], [8.428, 1.126, 8.22], [9.542, 1.408, 4.888], [9.343, 10.444, 10.169], [5.275, 6.593, 6.547], [1.713, 8.93, 0.396], [0.418, 6.155, 3.844], [0.753, 7.159, 6.4], [1.806, 5.689, 1.574], [8.743, 7.614, 5.357], [6.834, 4.003, 1.681], [3.055, 5.205, 5.671], [7.267, 4.759, 5.654], [4.333, 2.937, 5.179], [9.313, 3.477, 6.999], [0.808, 2.318, 1.75], [1.748, 0.945, 3.67], [4.284, 4.458, 7.902], [1.685, 0.169, 6.087]], "Si": [[6.599, 9.409, 3.415], [7.25, 2.572, 2.195], [9.981, 3.032, 1.163], [4.743, 0.841, 1.764], [1.522, 10.056, 4.498], [6.982, 1.607, 7.709], [3.656, 3.163, 0.42], [7.47, 6.511, 9.105], [5.569, 3.995, 8.868], [7.997, 1.224, 4.797], [0.676, 10.263, 7.611], [9.692, 1.377, 9.261], [5.856, 5.142, 0.97], [2.908, 3.615, 5.116], [7.295, 7.797, 1.047], [4.753, 1.097, 9.256], [7.952, 4.299, 7.056], [2.104, 2.223, 2.693], [3.165, 10.46, 7.044], [2.318, 8.559, 9.449], [4.018, 5.705, 6.902], [4.949, 7.221, 2.759], [3.089, 5.038, 2.436], [10.009, 8.285, 6.081], [1.388, 6.456, 7.775], [4.274, 9.365, 4.43], [0.319, 5.847, 2.266], [4.849, 9.02, 0.212]]}}, "run_times": ["melt and quench on the learned potential PET-MAD-S 1.6 (with VASP's single points, to correct its pressure), 6 runs (96 to 104 atoms): 2,822 to 6,201 s each on 4 vCPUs (AMD EPYC, Intel Xeon).", "r²SCAN+rVV10 relaxation in VASP, 6 runs (96 to 104 atoms): 165 to 454 s each on 16 vCPUs (AMD EPYC, Intel Xeon).", "r²SCAN response to a field in VASP, 4 runs (96 to 97 atoms): 654 to 817 s each on 16 vCPUs (AMD EPYC).", "r²SCAN+rVV10 force constants in VASP, 4 runs (96 to 97 atoms): 435 to 624 s each on 16 vCPUs (AMD EPYC).", "r²SCAN+rVV10 elastic constants in VASP, 6 runs (96 to 104 atoms): 711 to 1,168 s each on 16 vCPUs (AMD EPYC, Intel Xeon).", "HSE06 levels in VASP, 4 runs (96 to 97 atoms): 99 to 125 s each on 16 vCPUs (AMD EPYC).", "r²SCAN optical spectrum in VASP, 4 runs (96 to 97 atoms): 346 to 657 s each on 16 vCPUs (AMD EPYC, Intel Xeon)."]}